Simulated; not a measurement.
{"formula": "CsHgBeF6", "space_group": "C2", "property": "magnetic ordering temperature, exchange couplings and magnons", "method": {"name": "r²SCAN linear response, with a classical Monte Carlo", "program": "The DFT code and UppASD 6.0.2", "known_error": "Our tests had too few crystals with such spins to give its error."}, "notes": ["The spins are turned slightly, with all the electrons free to relax, and the energy is mapped on E = −Σ J e·e over pairs of unit vectors, so a positive J favours parallel spins.", "The response is on a k-mesh of 90 points, with 192 empty bands and a smearing of 0.05 eV.", "The Curie–Weiss temperature is much rougher than an ordering temperature, and can have the wrong sign where couplings compete.", "An element's sites are numbered as they come in the structure.", "The values leave out spin–orbit coupling.", "The remaining notes are on the crystal's structure and ground state.", "r²SCAN can choose the wrong magnetic order, or give one to a crystal that really has none."], "caution": "Some of these results are doubtful; see the notes after them.", "structure": {"cell": {"a": 5.449, "b": 9.202, "c": 6.35, "beta": 89.68}, "sites": [["Cs", "2a", 0, 0, 0], ["Hg", "2b", 0, 0.3037, 0.5], ["Be", "2b", 0, 0.6297, 0.5], ["F", "4c", 0.1836, 0.5307, 0.3853], ["F", "4c", 0.1531, 0.7288, 0.6525], ["F", "4c", 0.143, 0.302, 0.7884]], "relaxed_in": "r²SCAN", "starting_structure": "a calculated one from the Alexandria database"}, "values": {"neel_temperature_K": null}, "ground_state": {"method": "r²SCAN", "program": "dft", "energy_above_hull_meV_per_atom": 39, "magnetic_order": "antiferromagnetic"}, "notes_on_the_results": {"notes": ["None of the figures below is given as a value, since its spins lie on molecules or small clusters, whose atoms turn together, and the model takes each atom for a spin of its own.", "In this calculation it is an insulator. Its spins are Hg 0.61 and F3 0.18 μB, with what they induce around them. The moment on F2 (0.11 μB) counts as induced, and not as a spin.", "The chief couplings in meV, each with the first atom's number of such neighbours and how their spins lie: Hg–F3 +101.2 (2 at 1.99 Å, parallel); F3–F3 +0.44 (1 at 3.10 Å, parallel), +2.2 (1 at 3.99 Å, parallel); Hg–Hg −0.6 (4 at 5.35 Å, opposed).", "All of one atom's couplings add up to: Hg +203, F3 +105 meV. In such a sum each counts as positive where it favours this order. The model fades them out between 7 and 14 Å, and each sum is of the faded ones, though the chief couplings are given whole. In the model, parallel spins lie 0.68 meV per spin above this order, with the structure held.", "In the model this order is stable against every small turn, so no spiral, canting or other order lies lower.", "In a classical Monte Carlo (UppASD) it is disordered even at a twenty-fifth of the 562 K of mean field, so no ordering temperature or magnons are given. Its couplings of over a twentieth of the strongest join the spins only into small groups. The Curie–Weiss temperature is +385 K for these classical spins.", "With the same couplings, quantum spins that all had one S would have mean-field and Curie–Weiss temperatures (S + 1)/S times as large as these classical ones. But the model's moments differ in size, and if the real spins do too, no such factor holds.", "The remaining notes are on the crystal's structure and ground state.", "The crystal's relaxation moved far from the starting structure.", "Where a spin is spread over several atoms, as here, the gap in r²SCAN was typically about half of HSE06's in our tests."]}, "run_times": {"this_property": ["r²SCAN single point (18 atoms, 48 k-points, spin-polarised, light settings): 12 s on 16 vCPUs (Intel Xeon).", "r²SCAN single point with exchange couplings (18 atoms, 90 k-points, spin-polarised): 15 min on 16 vCPUs (Intel Xeon).", "UppASD, classical Heisenberg Monte Carlo temperature scan with the model's ground state and spin waves (6 spins and 630 couplings per cell, supercells of some thousands of spins): 5 s on 16 vCPUs (Intel Xeon).", "Together these used 4.0 vCPU-hours."]}}